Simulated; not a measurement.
{"material": "amorphous SiO₂/largely crystalline HfO₂ with an oxide layer of 75% Po and 25% Dy", "family": "dipole layers between amorphous silica and largely crystalline hafnia", "design": {"dopant": "Dy", "codopant": "Po", "share": 75}, "added_cations_1e14_per_cm2": {"Dy": 1.81, "Po": 5.44}, "method": "Learned potentials made this structure. NEP89 quenched the two films, and PET-MAD relaxed them, and then, with every mass set to 25 u, melted the middle of the stack at 5000 K, held it at 3200 K for 4.5 ps, cooled it to 1400 K in 9 ps and then to 100 K, and relaxed it. r²SCAN in our DFT code at 500 eV (PAW, Γ point, dipole correction) then relaxed it for up to 12 steps, towards 0.12 eV/Å. Atoms tagged 0 stayed where the potentials put them, and those tagged 2 moved as one body. The undoped stacks' and crystalline oxides' values were calculated beforehand in our DFT code, with the same PAW files. A threshold shift is the vacuum step of a blank, which is the same stack with a layer of HfO₂, less this stack's. The learned potential is poor for open 4f shells, so it melted Y in place of Dy, and only the DFT relaxation tells the two apart. There Dy is trivalent, with its 4f electrons held in the core, so their levels are left out of the gap.", "check_against_measurements": "This method missed its check: for six elements, differences between mean shifts were 0.32 V off, where 0.25 was allowed and predicting no change gives 0.44. That supports a large change's direction, and not its size. The other quantities are unchecked. Measured with Dy alone, in other stacks: about −0.25 V from a 1 nm cap, of which an unknown share reached the interface (Van Elshocht et al., Journal of Vacuum Science and Technology B 27, 209, 2009). No measured shift was compared for Po.", "limits": "There is no silicon channel, gate metal or fixed charge, and the layer was put at the interface by hand. The potentials have no explicit long-range electrostatics. PET-MAD's energies favour large dipoles more than r²SCAN's do, so it probably exaggerates differences between layers. The slab's free faces can set its gap. The melt's height is fixed by an assumed volume for each oxide, which the added thickness mostly repeats.", "note": "This is one small glass. Its step scatters from glass to glass by 0.6 to 1.2 V, depending on the layer, so only the mean of many is a prediction. A state's shares are as our DFT code divides it among the atoms, and another division would give other shares.", "caution": "Some of these results are doubtful; see the notes after them.", "zero_of_the_shifts": "The blank only adds HfO₂ to HfO₂, which should shift nothing, yet its vacuum step lies 0.26 ± 0.05 V from that of the stack with no layer, for an unknown cause. So the zero of these shifts is unsure by about that much, and those from the blank were mostly more negative than the measured ones.", "threshold_shift_of_all_cells_V": {"mean": -0.756, "standard_error": 0.068, "cells": 127, "mean_from_the_stack_with_no_layer": -0.495}, "r2SCAN": {"vacuum_step_hafnia_less_silica_eV": -1.77, "slab_gap_eV": 2.285, "highest_filled_state_shares": {"Si": 0.04, "O": 0.94, "Hf": 0.0, "Po": 0.0, "Dy": 0.01}, "lowest_empty_state_shares": {"Si": 0.0, "O": 0.48, "Hf": 0.03, "Po": 0.49, "Dy": 0.0}, "threshold_shift_V": -0.205, "largest_force_left_eV_per_angstrom": 0.129, "dopants": {"Dy": {"effective_coordination_number": 5.31, "oxygen_bond_angstrom": 2.257, "share_of_its_oxygens_on_Si": 0.8, "share_of_its_oxygens_on_Hf": 0.0}, "Po": {"effective_coordination_number": 3.74, "oxygen_bond_angstrom": 2.084, "share_of_its_oxygens_on_Si": 0.15, "share_of_its_oxygens_on_Hf": 0.7}}, "Si_O_Si_bridges": 45, "oxygens_on_one_Si": 8, "O_O_bonds": 0}, "structure_from_the_learned_potentials": {"cell_angstrom": [10.5, 10.5, 30.0], "elements": "Si Si O O O Si O Si Si O O Si O O Si O O O O O O Si O O Si Si Si Si O O O Si O O O O Si O Si O O O O O Si O O O Si O O Si O Si O O Si O O O Si O Si O O O O O Si O Si O O O O Hf O Hf O Hf O O Hf O Hf Hf O O Hf O O O Hf O Hf O Hf O O O Hf O Hf O Hf Hf O Hf O O O O O O O O O O O O Hf O O O O Hf Hf O O Hf O O O Hf Hf Hf O Hf O O Hf O O O O O O Po Po O O Po Dy Po Po O O O Po O O O Dy O O O O", "tags": "01101100010001111011011010111101100111011111110010010011101000001100010021211111222212222112121221111122111221211121212122121212122221222111221111111111111111111111111", "positions_angstrom": [[5.265, 9.789, 6.381], [7.544, 5.754, 9.393], [1.878, 6.986, 15.672], [4.364, 3.748, 6.786], [8.656, 5.357, 10.542], [1.342, 4.879, 12.644], [2.082, 4.79, 7.436], [4.171, 7.804, 8.394], [0.012, 1.104, 7.108], [4.206, 9.887, 11.812], [4.382, 6.175, 8.113], [0.307, 8.926, 6.116], [2.952, 1.602, 7.591], [9.665, 1.268, 13.02], [8.834, 8.627, 11.507], [6.669, 3.711, 14.658], [7.731, 7.588, 12.188], [5.263, 8.869, 7.758], [9.806, 2.939, 10.921], [8.18, 10.099, 11.687], [6.665, 4.502, 8.906], [3.947, 8.283, 11.553], [1.807, 2.938, 9.316], [0.81, 10.486, 6.219], [8.195, 0.544, 13.012], [8.231, 9.89, 6.353], [9.124, 9.222, 15.377], [6.431, 6.654, 11.837], [2.925, 4.615, 12.581], [8.611, 3.725, 13.062], [0.596, 0.721, 8.606], [6.839, 3.411, 12.811], [0.712, 3.426, 13.108], [3.448, 6.298, 5.745], [4.139, 8.991, 5.455], [5.143, 7.453, 12.303], [2.91, 0.408, 11.764], [6.794, 3.133, 11.106], [2.056, 1.378, 8.924], [2.615, 7.73, 12.182], [9.182, 8.29, 9.963], [1.897, 10.359, 12.865], [6.468, 6.64, 10.214], [5.11, 3.308, 12.992], [9.999, 4.465, 10.423], [3.212, 1.996, 12.016], [1.498, 8.148, 5.325], [10.365, 4.466, 8.912], [9.867, 2.766, 12.523], [6.758, 9.815, 5.694], [2.825, 8.132, 7.536], [5.835, 3.452, 9.847], [8.307, 6.558, 8.205], [2.994, 7.885, 5.928], [4.025, 8.038, 9.949], [2.597, 0.472, 10.13], [3.865, 3.454, 11.957], [8.932, 0.849, 6.744], [10.022, 8.248, 12.496], [9.318, 9.075, 5.427], [3.603, 5.219, 7.006], [0.397, 2.699, 6.997], [4.455, 2.186, 7.392], [5.073, 0.924, 6.555], [4.441, 3.983, 10.538], [0.707, 5.187, 11.179], [5.297, 2.321, 8.791], [10.45, 8.149, 7.534], [1.056, 3.74, 8.106], [6.782, 5.3, 12.646], [9.045, 8.014, 8.364], [8.076, 9.159, 7.786], [2.099, 5.696, 24.615], [5.721, 9.839, 21.047], [9.094, 5.696, 24.612], [0.936, 0.539, 16.998], [2.365, 9.375, 17.223], [3.845, 5.992, 20.525], [0.181, 9.669, 15.528], [7.35, 0.778, 20.575], [9.088, 2.886, 24.671], [2.093, 0.445, 24.621], [0.346, 1.737, 24.249], [0.35, 0.484, 22.666], [9.007, 3.453, 19.357], [9.101, 9.575, 23.152], [9.099, 0.447, 24.623], [0.345, 3.21, 22.863], [3.847, 6.986, 24.248], [5.247, 1.054, 15.295], [0.485, 7.303, 18.854], [5.596, 8.135, 24.675], [7.249, 5.981, 20.581], [5.592, 0.445, 24.608], [2.204, 8.637, 19.247], [7.354, 0.478, 22.665], [2.097, 4.323, 23.144], [9.123, 7.071, 20.667], [2.058, 1.956, 20.781], [3.866, 9.915, 19.292], [5.538, 3.358, 19.214], [7.004, 10.073, 18.924], [9.092, 4.321, 23.146], [7.332, 5.732, 22.665], [0.436, 5.976, 20.581], [3.813, 0.886, 20.585], [9.867, 4.81, 15.153], [5.59, 4.325, 23.148], [2.099, 2.888, 24.672], [0.697, 1.925, 18.627], [2.097, 8.138, 24.673], [9.09, 3.893, 17.431], [0.481, 9.966, 18.831], [5.637, 1.912, 20.715], [7.351, 8.456, 22.863], [9.195, 1.86, 20.665], [5.592, 5.693, 24.626], [9.048, 9.816, 20.849], [3.834, 0.476, 22.66], [2.168, 4.613, 20.946], [5.597, 9.567, 23.144], [5.589, 2.886, 24.672], [2.118, 7.152, 20.748], [3.848, 8.452, 22.855], [2.002, 4.25, 17.155], [3.842, 1.736, 24.241], [2.166, 3.435, 19.118], [3.844, 3.2, 22.847], [5.558, 4.607, 21.02], [7.346, 6.985, 24.249], [0.35, 8.456, 22.853], [0.351, 5.733, 22.66], [7.339, 3.206, 22.853], [0.454, 0.786, 20.456], [0.349, 6.989, 24.243], [2.098, 9.574, 23.146], [3.851, 5.729, 22.664], [5.478, 8.596, 19.398], [1.991, 9.855, 20.966], [10.386, 1.81, 15.941], [7.342, 1.739, 24.244], [9.102, 8.136, 24.675], [8.448, 9.642, 16.83], [9.026, 4.637, 21.055], [7.187, 7.419, 19.002], [8.181, 10.101, 14.351], [3.804, 2.156, 18.963], [3.757, 9.986, 15.784], [0.728, 5.754, 16.682], [0.314, 4.509, 19.244], [5.537, 7.15, 20.852], [4.846, 3.091, 15.344], [1.305, 8.329, 13.688], [6.89, 0.577, 17.086], [9.098, 8.473, 19.134], [9.049, 7.642, 15.11], [5.361, 9.59, 17.087], [3.862, 7.42, 18.929], [8.881, 3.103, 15.649], [3.947, 4.655, 19.017], [5.785, 2.975, 17.162], [0.76, 6.076, 13.504], [9.047, 6.209, 13.503], [7.266, 4.57, 19.171], [7.101, 1.697, 13.115], [7.438, 2.014, 18.858], [2.694, 1.162, 16.164]]}, "structure_after_r2SCAN": {"cell_angstrom": [10.5, 10.5, 30.0], "elements": "Si Si O O O Si O Si Si O O Si O O Si O O O O O O Si O O Si Si Si Si O O O Si O O O O Si O Si O O O O O Si O O O Si O O Si O Si O O Si O O O Si O Si O O O O O Si O Si O O O O Hf O Hf O Hf O O Hf O Hf Hf O O Hf O O O Hf O Hf O Hf O O O Hf O Hf O Hf Hf O Hf O O O O O O O O O O O O Hf O O O O Hf Hf O O Hf O O O Hf Hf Hf O Hf O O Hf O O O O O O Po Po O O Po Dy Po Po O O O Po O O O Dy O O O O", "tags": "01101100010001111011011010111101100111011111110010010011101000001100010021211111222212222112121221111122111221211121212122121212122221222111221111111111111111111111111", "positions_angstrom": [[5.265, 9.789, 6.381], [7.54, 5.76, 9.39], [1.901, 7.343, 15.711], [4.364, 3.748, 6.786], [8.66, 5.394, 10.536], [1.364, 5.026, 12.666], [2.082, 4.79, 7.436], [4.171, 7.804, 8.394], [0.012, 1.104, 7.108], [4.248, 9.965, 11.789], [4.382, 6.175, 8.113], [0.307, 8.926, 6.116], [2.952, 1.602, 7.591], [9.696, 1.427, 13.131], [8.839, 8.766, 11.501], [6.664, 3.949, 14.725], [7.735, 7.716, 12.171], [5.263, 8.869, 7.758], [9.85, 3.03, 11.021], [8.222, 10.249, 11.76], [6.665, 4.502, 8.906], [3.961, 8.364, 11.54], [1.804, 2.94, 9.317], [0.81, 10.486, 6.219], [8.226, 0.706, 13.088], [8.231, 9.89, 6.353], [9.129, 9.455, 15.504], [6.453, 6.75, 11.814], [2.936, 4.71, 12.577], [8.622, 3.891, 13.136], [0.596, 0.721, 8.606], [6.846, 3.567, 12.831], [0.71, 3.612, 13.218], [3.448, 6.298, 5.745], [4.139, 8.991, 5.455], [5.154, 7.528, 12.284], [2.966, 0.5, 11.785], [6.79, 3.202, 11.136], [2.056, 1.378, 8.924], [2.625, 7.862, 12.208], [9.163, 8.369, 9.966], [2.004, 10.495, 12.966], [6.481, 6.68, 10.198], [5.123, 3.471, 13.045], [10.018, 4.527, 10.432], [3.281, 2.08, 12.04], [1.498, 8.148, 5.325], [10.365, 4.466, 8.912], [9.88, 2.926, 12.628], [6.758, 9.815, 5.694], [2.825, 8.132, 7.536], [5.834, 3.462, 9.85], [8.307, 6.558, 8.205], [2.994, 7.885, 5.928], [4.01, 8.071, 9.947], [2.574, 0.522, 10.179], [3.899, 3.552, 11.977], [8.932, 0.849, 6.744], [10.031, 8.377, 12.498], [9.318, 9.075, 5.427], [3.603, 5.219, 7.006], [0.397, 2.699, 6.997], [4.455, 2.186, 7.392], [5.073, 0.924, 6.555], [4.451, 4.032, 10.533], [0.691, 5.293, 11.21], [5.297, 2.321, 8.791], [10.45, 8.149, 7.534], [1.056, 3.74, 8.106], [6.809, 5.414, 12.644], [9.045, 8.014, 8.364], [8.076, 9.159, 7.786], [2.07, 6.199, 24.793], [5.714, 10.336, 21.216], [9.065, 6.198, 24.79], [0.876, 0.911, 17.172], [2.353, 9.768, 17.42], [3.82, 6.453, 20.711], [0.146, 9.976, 15.753], [7.332, 1.254, 20.74], [9.058, 3.389, 24.849], [2.064, 0.948, 24.799], [0.316, 2.24, 24.427], [0.32, 0.986, 22.844], [8.952, 3.928, 19.486], [9.072, 10.078, 23.33], [9.07, 0.95, 24.801], [0.315, 3.713, 23.041], [3.817, 7.488, 24.425], [5.211, 1.417, 15.518], [0.467, 7.737, 19.019], [5.567, 8.638, 24.852], [7.219, 6.444, 20.764], [5.563, 0.948, 24.786], [2.173, 9.077, 19.462], [7.325, 0.981, 22.843], [2.068, 4.826, 23.322], [9.111, 7.554, 20.875], [2.03, 2.441, 20.952], [3.835, 10.373, 19.497], [5.498, 3.826, 19.322], [7.054, 10.483, 19.102], [9.062, 4.824, 23.324], [7.303, 6.235, 22.843], [0.402, 6.427, 20.749], [3.792, 1.376, 20.758], [9.896, 5.147, 15.247], [5.56, 4.828, 23.326], [2.07, 3.39, 24.85], [0.739, 2.339, 18.764], [2.067, 8.64, 24.851], [9.041, 4.377, 17.553], [0.416, 10.391, 19.014], [5.626, 2.398, 20.841], [7.322, 8.959, 23.04], [9.176, 2.342, 20.791], [5.562, 6.196, 24.804], [9.019, 10.297, 21.032], [3.805, 0.979, 22.838], [2.132, 5.093, 21.104], [5.568, 10.07, 23.322], [5.56, 3.388, 24.85], [2.084, 7.624, 20.953], [3.818, 8.955, 23.033], [1.966, 4.729, 17.295], [3.812, 2.239, 24.419], [2.135, 3.904, 19.262], [3.814, 3.703, 23.025], [5.528, 5.093, 21.179], [7.316, 7.488, 24.427], [0.32, 8.959, 23.03], [0.322, 6.236, 22.838], [7.31, 3.708, 23.031], [0.431, 1.262, 20.631], [0.32, 7.492, 24.421], [2.069, 10.076, 23.324], [3.821, 6.232, 22.842], [5.456, 9.052, 19.602], [1.943, 10.336, 21.146], [10.102, 2.055, 16.22], [7.313, 2.242, 24.421], [9.072, 8.638, 24.853], [8.314, 9.805, 16.923], [8.987, 5.108, 21.207], [7.168, 7.878, 19.21], [8.193, 10.285, 14.438], [3.774, 2.611, 19.108], [3.696, 10.368, 15.984], [0.715, 6.207, 16.77], [0.272, 4.95, 19.403], [5.504, 7.635, 21.065], [4.852, 3.436, 15.444], [1.33, 8.515, 13.703], [6.927, 0.856, 17.24], [9.072, 8.922, 19.345], [9.171, 7.881, 15.162], [5.33, 10.011, 17.308], [3.84, 7.875, 19.128], [8.819, 3.548, 15.794], [3.91, 5.123, 19.184], [5.718, 3.503, 17.264], [0.83, 6.25, 13.526], [9.118, 6.433, 13.519], [7.228, 5.038, 19.333], [7.129, 1.864, 13.208], [7.411, 2.433, 18.959], [2.607, 1.538, 16.266]]}, "notes_on_the_results": {"known_limit": "Where our DFT code holds a lanthanide's 4f shell in the core, it uses pslibrary's PAW files with an added f projector. That projector was set by agreement with VASP, so a repeat in VASP isn't wholly independent. "}, "run_times": ["melt and quench of 2 cells with the learned potential PET-MAD, 64 runs (167 atoms): 2,096 to 4,806 s each on 4 vCPUs (AMD EPYC, Intel Xeon).", "r²SCAN relaxation in our DFT code, 128 runs (167 atoms): 538 to 2,374 s each on 16 vCPUs (AMD EPYC, Intel Xeon).", "HSE06 single point in our DFT code, 4 runs (167 atoms): 766 to 1,958 s each on 16 vCPUs (AMD EPYC, Intel Xeon)."]}